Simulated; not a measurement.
{"formula": "CoGaGe", "space_group": "Pnma", "property": "orbital make-up of the electronic states", "method": {"name": "r²SCAN, with Löwdin's projections of the states", "program": "our DFT code", "known_error": "In our tests on 61 crystals, our DFT code and VASP agreed within 0.05 eV on a centre and 1 point on a share nine times in ten, but another choice of orbitals often changes a share by 10 to 60% of itself, and typically moves a centre by 0.1 eV, or by 0.3 for an early metal's d and 0.7 for a metal's p."}, "notes": ["Our DFT code projects the states on free atoms' orbitals, made orthogonal by Löwdin's method, and our own script averages over energy, so counts and shares are approximate.", "A shell's centre is the mean energy of the middle 80% of its filled states, over all its element's atoms, and its marks are the means around their 10% and 90% points. Its count includes its share of the bonds, so a formally empty shell has one too.", "Energies are from the Fermi level, and states are counted down to −12 eV, or −17 for Ga 4s, Ga 4p, Ge 4s and Ge 4p. A shell may have gaps between its marks, so its centre is a mean and needn't be a level. Weight in a distant band can pull a mark far out, and the centre too.", "Densities of states are of both spins, and are converged to about 5%, except beside narrow peaks and in dips. Those at the Fermi level are averaged over about 0.1 eV, so beside a steep edge they take in its tail.", "The rest of the states lies in shells that aren't named, such as most elements' outer s, or in no orbital, as between the atoms. Most metals' empty p shells aren't projected on, so their neighbours' counts and shares take in part of that weight.", "The remaining notes are on the crystal's structure and ground state.", "r²SCAN puts the magnetic metals Cr, Fe and Co too low in energy beside many of their compounds, so one that has been made can seem unstable, most of all where that element is among its competing phases."], "caution": "The crystal's structure or ground state is in some doubt; see the notes after the results.", "structure": {"cell": {"a": 7.774, "b": 3.981, "c": 5.571}, "sites": [["Co", "4c", 0.1142, 0.25, 0.0045], ["Ga", "4c", 0.3778, 0.25, 0.7778], ["Ge", "4c", 0.3615, 0.25, 0.2543]], "relaxed_in": "r²SCAN", "starting_structure": "a calculated one from the Alexandria database"}, "values": {"filled_shells": {"Co 3d": {"electrons_per_atom": 8.0, "centre_eV": -1.94, "lower_mark_eV": -4.1, "upper_mark_eV": -0.6}, "Ga 4s": {"electrons_per_atom": 1.1, "centre_eV": -7.12, "lower_mark_eV": -11.1, "upper_mark_eV": -3.2}, "Ga 4p": {"electrons_per_atom": 2.1, "centre_eV": -4.66, "lower_mark_eV": -10.7, "upper_mark_eV": -1.0}, "Ge 4s": {"electrons_per_atom": 1.3, "centre_eV": -9.37, "lower_mark_eV": -11.9, "upper_mark_eV": -4.8}, "Ge 4p": {"electrons_per_atom": 2.8, "centre_eV": -4.31, "lower_mark_eV": -8.2, "upper_mark_eV": -1.3}}, "states_at_the_fermi_level_per_eV_per_atom": 0.61, "mean_states_per_eV_per_atom_in_ranges_from_the_fermi_level": {"−1.5 to 0 eV": 0.9, "−0.3 to 0 eV": 0.56, "0 to 0.3 eV": 0.55, "0 to 1.5 eV": 0.37}, "shares_at_the_fermi_level_percent": {"Co 3d": 59, "Ge 4p": 16, "Ga 4p": 13, "Ga 4s": 4, "Ge 4s": 4, "the rest": 3}, "states_at_the_fermi_level_per_eV_per_atom_of_its_element": {"Co 3d": 1.08, "Ga 4s": 0.077, "Ga 4p": 0.25, "Ge 4s": 0.076, "Ge 4p": 0.3}}, "ground_state": {"method": "r²SCAN", "program": "our DFT code", "energy_above_hull_meV_per_atom": 64, "magnetic_order": "none"}, "notes_on_the_results": {"notes": ["Within 1.5 eV of the Fermi level the density of states, per eV and atom and averaged over about 0.1 eV, is highest (1.57) at −1.30 eV. It stays above half of that from −2.03 to −0.68 eV, which reaches beyond those 1.5 eV. Within 1.5 eV of the Fermi level it is lowest (0.23) at +0.90 eV.", "The remaining notes are on the crystal's structure and ground state.", "Another structure of this formula, one built by analogy with a form of NaCoGe, in space group P4/nmm, lies 63 meV per atom below the crystal."]}, "run_times": {"this_property": ["Our DFT code, r²SCAN single point with density of states (12 atoms, 315 k-points, 1,836-point k-mesh for the density of states): 33 s on 16 vCPUs (AMD EPYC)."]}}